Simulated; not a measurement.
{"material": "amorphous Si₅₀P₂₆B₂₄ oxide", "nominal_atomic_percent": {"B": 7.97, "O": 66.78, "P": 8.64, "Si": 16.61}, "how_its_cells_were_made": "The learned potential PET-MAD-S 1.6 cooled 6 melts of about 97 atoms (starting temperature 4300 to 4500 K) at 120 K/ps, with its pressure corrected to DFT's, to 45% of their starting temperature, and then to 300 K in a few ps. VASP, in r²SCAN+rVV10 without spin, then relaxed each glass's atoms and volume at 0 K. Springs kept the hot anions from pairing. So fast a quench leaves more disorder than a real glass has, and the composition may really crystallise or unmix.", "cells": 6, "density": {"method": "The volume that VASP's r²SCAN+rVV10 gave after the learned potential's quench.", "known_error": "It was 4% from the measured density (root mean square) in 45 oxide glasses and dense films.", "caution": "Some of these results are doubtful; see the notes after them.", "g_per_cm3": 2.26, "notes_on_the_results": {"caution": ["In cell 3, 11% of the volume lies over 2.2 Å from any atom, where another cell of this glass has 2%. Such holes can put the density, the conductivity and the dielectric constants far under a dense film's."]}}, "thermal_conductivity": {"method": "Calculated by the harmonic theory of Allen and Feldman, in r²SCAN+rVV10 without spin, by our plane-wave PAW DFT code. That relaxed each cell's atoms again at its volume, to 0.003 eV/Å, and found its force constants by perturbation theory, at 500 eV and Γ. They were interpolated to 4×4×4 wavevectors, with the long-ranged forces of the Born charges. A mode's diffusivity sums its couplings to the others by the heat flux, and we gave that sum's delta function a Gaussian's standard deviation of 1.6 to 1.7 meV, which is four spacings of the lower half of the modes. The modes have Bose–Einstein statistics, and the structure is frozen at every temperature. Anharmonicity, the long free paths of sound waves, any electrons' heat and a film's interfaces are left out.", "known_error": "It usually reads low, and it failed its check on films. For about 55 bulk oxide glasses at room temperature, it gave a median 0.8 of the measured value, and 0.65 to 1.1 for eight in ten. About a quarter of those were measured as diffusivities, which we multiplied by our own heat capacities. For 19 oxide and nitride films the median was 0.8 too, but that range was 0.5 to 1.6, and it predicted the changes between one laboratory's films no better than assuming none. In–Zn and In–Ga–Zn oxides read 0.45 to 0.75, and no oxide of Hf or Zr could be checked. Other temperatures are nearly unchecked, and the cold values can be much lower still, as Si₃N₄'s was at 100 K.", "numerical_tests": "In tests on three to fourteen oxide cells each, other k-points, a higher cutoff or HSE06 moved the value at 300 K by under 2%. Twice the atoms moved Al₂O₃'s by 2%, and SiO₂'s by −1 ± 8%. VASP's force constants, with our own sum, agreed within 3% in two cells.", "cautions": ["Some of these results are doubtful; see the notes after them."], "at_300_k_w_per_m_k": 0.761, "its_standard_error_over_the_cells": 0.02, "by_cell_at_300_k_w_per_m_k": {"1": 0.793, "2": 0.787, "3": 0.687, "4": 0.773, "5": 0.739, "6": 0.784}, "thermal_diffusivity_at_300_k_mm2_per_s": 0.447, "by_temperature_w_per_m_k": {"100 K": 0.379, "150 K": 0.522, "200 K": 0.625, "250 K": 0.702, "300 K": 0.761, "400 K": 0.844, "500 K": 0.899, "600 K": 0.936}, "notes_on_the_results": {"cautions": ["In cells 1 and 3, some interpolated modes away from Γ are imaginary, and are left out."]}}, "minimum_thermal_conductivity": {"method": "Cahill and Pohl's formula, for comparison, with the speeds of sound from Voigt's averages of VASP's r²SCAN+rVV10 elastic constants. For those a learned potential proposed how the ions follow a strain.", "known_error": "For about 75 oxides and nitrides, the value at 300 K was a median 1.0 times the measured one, and 0.7 to 1.6 for eight in ten. Such cells' Young's moduli average about a fifth under the measured ones, so the speeds are probably a tenth low.", "longitudinal_and_transverse_speeds_km_per_s": [5.36, 3.08], "at_300_k_w_per_m_k": 0.98, "at_high_temperature_w_per_m_k": 1.1}, "thermodynamics": {"method": "Our harmonic sums over the same r²SCAN+rVV10 modes of our DFT code, at constant volume.", "known_error": "They weren't checked against measurements. They leave out anharmonicity, expansion, the glass transition and the configurational entropy.", "heat_capacity_j_per_g_k": {"100 K": 0.277, "150 K": 0.424, "200 K": 0.552, "250 K": 0.661, "300 K": 0.754, "400 K": 0.9, "500 K": 1.0, "600 K": 1.08}, "vibrational_entropy_at_300_k_j_per_k_and_mole_of_atoms": 14.0, "zero_point_energy_mev_per_atom": 111.0}, "vibrations": {"method": "Our sums over the same harmonic r²SCAN+rVV10 modes and Allen–Feldman diffusivities of our DFT code, with the cells pooled. A participation ratio is 1 where all atoms share a mode's energy equally.", "known_error": "They weren't checked against measurements. In four cells of various glasses, VASP's wavenumbers agreed within about 5 cm⁻¹ (root mean square). So small a cell describes the lowest band poorly, and overstates a localised mode's participation ratio.", "columns": ["per cent of the modes", "their mean diffusivity in mm²/s", "per cent of the conductivity at 300 K", "their mean participation ratio at Γ", "per cent of the infrared intensity at Γ, by the Born charges of every cell"], "by_wavenumber_per_cm": {"0 to 100": [7.0, 0.755, 20.4, 0.45, 0.1], "100 to 200": [11.2, 0.601, 25.3, 0.45, 0.2], "200 to 300": [10.2, 0.539, 19.1, 0.45, 0.6], "300 to 400": [11.2, 0.4, 14.0, 0.45, 2.8], "400 to 500": [11.2, 0.298, 9.0, 0.44, 8.4], "500 to 600": [6.7, 0.252, 3.9, 0.38, 4.1], "600 to 700": [6.2, 0.275, 3.1, 0.28, 2.9], "700 to 800": [6.0, 0.271, 2.4, 0.29, 4.6], "800 to 900": [4.3, 0.115, 0.6, 0.17, 5.2], "900 to 1000": [5.0, 0.093, 0.4, 0.14, 10.2], "1000 to 1100": [5.4, 0.164, 0.6, 0.16, 23.0], "1100 to 1200": [6.5, 0.248, 0.8, 0.2, 15.7], "1200 to 1300": [3.0, 0.157, 0.2, 0.12, 5.2], "1300 to 1400": [4.2, 0.184, 0.2, 0.1, 11.9], "1400 to 1500": [1.8, 0.187, 0.1, 0.06, 5.1], "1500 to 1600": [0.1, 0.068, 0.0, 0.06, 0.1]}}, "dielectric_response": {"method": "Perturbation theory in r²SCAN+rVV10 by our DFT code, on a shifted 2×2×2 mesh, with the ions' part from the harmonic modes at Γ. One soft mode can dominate that part in a cell, so these are medians over every cell.", "known_error": "These weren't themselves checked against measurements. In 356 oxide cells both constants were a median 2% above those of a method in VASP, whose static constant erred by about 25% against measured oxides. That one was 1.6 to 1.8 times too high for five of nine films with much La or Zr, and only 0.4 to 0.6 of the four highest measured constants, those of Nb₂O₅, SrTa₂O₆, LaLuO₃ and a bismuth borate.", "electronic_dielectric_constant": 2.21, "static_dielectric_constant": 4.09, "mean_born_charges_e": {"B": 2.37, "O": -1.56, "P": 3.43, "Si": 3.35}}, "run_times": ["r²SCAN+rVV10 relaxation, perturbation theory with a field and Allen–Feldman sums in our DFT code, 6 runs (96 to 99 atoms): 338 to 648 s each on 16 vCPUs (AMD EPYC)."]}